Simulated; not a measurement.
{"step": "TiF4* → TiF3* + F*", "face": "Al₃Ti(110)", "about": "Part of a network of reactions for the thermal atomic layer deposition of Al3Ti on itself. The slab was cut from the crystal at rev-vdW-DF2's lattice (a = 3.833, c = 8.610 Å), and is 8.1 Å thick, with its lowest 57% of atoms held and Al outermost. In rev-vdW-DF2 it had the lowest surface energy of 23 endings of 9 low-index faces that aren't polar, each in its smallest cell, at chemical potentials midway between those of the film's equilibria with its two neighbouring solids. In rev-vdW-DF2's tests of this slab with Cl, CO and an adatom, a finer k-mesh than the energies' moved an energy of adsorption by up to 0.03 eV (1.9%), a wider cell (where the site was the same) by 0.007 eV (0.5%), and more held layers by 0.07 eV (4.5%), where the percentages are of those energies' mean size.", "method": "Plane-wave PAW DFT in our DFT code. rev-vdW-DF2 made the structures and vibrations, from starts that learned potentials proposed, and r²SCAN+rVV10, optB88-vdW and RPBE are single points on those structures. optB88-vdW is close kin to rev-vdW-DF2, so their agreement shows little, and RPBE has no dispersion, so it binds large fragments too weakly. A star marks what is adsorbed. Each fragment is alone in its cell on a clean face, where a film that grows is crowded and rough. Energies are electronic, with no zero-point energy unless they say so. The slab is Al66Ti18, with its lowest 48 atoms held, in a cell of 1.40 nm² by 25 Å, with a dipole correction. Its k-mesh is 2×2 shifted for structures and 3×3 shifted for energies, which are extrapolated from a Gaussian smearing of 0.2 eV. Each energy had a search for lower electronic states. rev-vdW-DF2's also tested for a magnet, and the other methods have spin only where it found one. Wavenumbers are with the slab held still, so by the reduced mass the stretch of a bond to one of its atoms is too low, by up to about half where that atom is much the lighter. Reactants and products are each at their lowest found, and apart, from runs that aren't among those timed here. For a metal complex that any cycle doses, a whole silane, H2, O2, O3 and N2O, that is only among the forms in which it lands from the gas. Free molecules and solids were relaxed in rev-vdW-DF2 too, in cells and meshes of their own, and each method has one cutoff for them and the slab. Atoms count as bonded within 1.22 times the sum of their covalent radii plus 0.1 Å, and hollows of different stacking aren't told apart.", "search": "The learned potential PET-MAD began 18 scans and 40 guesses with the bonds half made, and refined the lowest, which it also tried at 24 other places. Another learned potential climbed from 32 copies of the lowest tops. DFT tried 1 of the lowest paths, and a lower one may exist. Moves between sites and conformers are taken to be faster than the step. One calculator jumped between all these structures, which is the likely cause of any warning on its trajectory's energy.", "known_errors": ["Against 15 barriers of small molecules on Ru, Rh, Ir and NiAl, derived from measurements (three are those of functionals that match molecular beams, one of them RPBE), the mean absolute error was 0.41 eV (46% of the mean size) in rev-vdW-DF2, 0.50 (55%) in r²SCAN+rVV10, 0.35 (39%) in optB88-vdW and 0.16 (18%) in RPBE. On average rev-vdW-DF2 put the 7 from the gas 0.56 eV (77%) too low, the 5 splittings on the surface 0.29 eV (31%) too low and the 3 recombinations 0.28 eV (22%) too high. In rev-vdW-DF2, 29 differences between them of over 0.2 eV (0.87 on average) were 58% off, and 86% had the right sign. So rev-vdW-DF2 missed our pass mark (0.2 eV and 25%, with differences under 50% off and 85% right in sign). RPBE met it. Trends between faces are barely tested. No measured case had a halogen, a precursor or a large ligand, or was on Mo or a silicide.", "In all 26 whole reactions that were checked against tabulated enthalpies (of metal halides, carbonyls and RuO₄), all four methods put the way from the gaseous precursor to the film too far uphill, by a mean 1.6 to 1.9 eV a molecule (47% to 57% of the mean size). Their spread doesn't show this error, and how it's shared among the steps is unknown.", "A random 162 steps were searched again on PET-MAD alone, about three times as hard and from another seed. In rev-vdW-DF2 its top was over 0.1 eV lower (about 14% of a typical barrier) in 24, and that much higher in 11. Only 10 of the lower ones were converged saddles that lead to the products, and those were at most 0.5 eV lower.", "As a test of the program alone, VASP made r²SCAN+rVV10 single points on the same structures for 1099 steps of smaller fragments without spin. Its barriers differed from our DFT code's by a mean 0.004 eV (0.6% of their mean size), and by at most 0.03."], "outcome": "The top is a saddle that was converged on DFT's forces, with a negative curvature along its mode. DFT relaxations from its two sides gave the structures before and after it. Those could stop at 0.05 eV/Å, so either may be a shelf and no true minimum.", "top_above_the_reactants_eV": {"rev-vdW-DF2": 1.02, "r²SCAN+rVV10": 1.17, "optB88-vdW": 1.03, "RPBE": 0.93, "range": "0.24 eV, 23% of their mean size (0.15 eV without RPBE)"}, "top_above_the_free_molecule_eV": {"rev-vdW-DF2": -1.32, "r²SCAN+rVV10": -1.52, "optB88-vdW": -1.45, "RPBE": -0.31, "range": "1.21 eV, 105% of their mean size (0.20 eV without RPBE)", "signs": "agree"}, "reaction_energy_eV": {"rev-vdW-DF2": 0.85, "r²SCAN+rVV10": 0.8, "optB88-vdW": 0.85, "RPBE": 0.75, "range": "0.10 eV, 12% of their mean size (0.05 eV without RPBE)", "signs": "agree"}, "rates": {"about": "By transition-state theory, at kT/h over the highest in free energy of the top and the two sides, with no tunnelling, diffusion or count of equivalent paths. Where two fragments meet, a constant is per site, and is to be multiplied by both coverages. The adsorbate's atoms vibrate harmonically on a rigid slab, with imaginary modes and those under 50 cm⁻¹ raised to that, which understates the entropy of what is loosely bound.", "°C": [200, 300, 400], "forward": {"rev-vdW-DF2_zero_point_change_to_the_top_eV": -0.04, "rev-vdW-DF2_prefactor_over_the_top_at_300_°C_per_s": "1.8e+13", "log10_rate_constant_per_s": {"rev-vdW-DF2": [2.7, 4.6, 5.9], "r²SCAN+rVV10": [1.1, 3.3, 4.8], "optB88-vdW": [2.6, 4.5, 5.9], "RPBE": [3.6, 5.4, 6.6], "range": [2.5, 2.1, 1.8], "range_without_RPBE": [1.6, 1.3, 1.1]}}, "backward": {"rev-vdW-DF2_zero_point_change_to_the_top_eV": -0.01, "rev-vdW-DF2_prefactor_over_the_top_at_300_°C_per_s": "5.4e+12", "log10_rate_constant_per_s": {"rev-vdW-DF2": [11.0, 11.3, 11.5], "r²SCAN+rVV10": [9.0, 9.6, 10.1], "optB88-vdW": [10.9, 11.2, 11.5], "RPBE": [10.9, 11.3, 11.5], "range": [2.0, 1.7, 1.4], "range_without_RPBE": [2.0, 1.7, 1.4]}}, "from_the_gas": {"about": "Of an ideal gas that is trapped at every collision, and then either leaves or takes this step, on 15 sites a nm².", "collisions_per_site_and_s_at_10_Pa": [7300.0, 6600.0, 6100.0], "log10_chance_per_collision": {"rev-vdW-DF2": [0.0, 0.0, 0.0], "r²SCAN+rVV10": [0.0, 0.0, 0.0], "optB88-vdW": [0.0, 0.0, 0.0], "RPBE": [-1.5, -1.9, -2.1], "range": [1.5, 1.9, 2.1], "range_without_RPBE": [0.0, 0.0, 0.0]}}}, "in_rev-vdW-DF2": {"apart": {"TiF4*": "Ti to 4 Al and 1 Ti; F to 1 Al (×4)", "TiF3*": "Ti to 4 Al and 1 Ti; F to 1 Al (×3)", "F*": "F to 2 Al"}, "along_the_path": {"before": {"eV_against_the_top_on_the_structures_mesh": -1.01, "parting_Ti1–F3_Å": 2.0, "bonded": "Ti to 4 Al and 1 Ti; F to 1 Al (×4)"}, "top": {"eV_against_the_top_on_the_structures_mesh": 0.0, "parting_Ti1–F3_Å": 3.08, "bonded": "Ti to 4 Al and 1 Ti; F to 1 Al (×3); F to 2 Al"}, "after": {"eV_against_the_top_on_the_structures_mesh": -0.05, "parting_Ti1–F3_Å": 3.59, "bonded": "Ti to 4 Al and 1 Ti; F to 1 Al (×3); F to 2 Al"}}, "at_the_top": {"bonds_to_the_slab_Å": {"Ti1–Ti(s)": [2.6], "Ti1–Al(s)": [2.83, 2.83, 2.88, 3.0], "F2–Al(s)": [1.91], "F3–Al(s)": [1.84, 2.17], "F4–Al(s)": [1.91], "F5–Al(s)": [1.88]}, "own_bonds_Å": {"Ti1–F2": 1.96, "Ti1–F4": 1.98, "Ti1–F5": 1.98}, "bader_charge_e": -2.32, "bader_charges_e": {"Ti1": 1.19, "F2": -0.84, "F3": -0.97, "F4": -0.85, "F5": -0.84}, "work_function_eV": {"clean": 4.3, "with_it": 4.41}, "d_band_centre_of_the_bonded_atoms_when_clean_eV": 1.23, "largest_move_of_a_slab_atom_Å": 0.13, "wavenumbers_cm-1": "154i 107 112 123 139 145 194 202 271 278 313 386 429 435 493", "structure_Å": "Ti1 0.00 0.00 1.33; F2 -1.38 -1.31 1.81; F3 -2.42 1.90 1.41; F4 1.05 1.58 1.89; F5 1.31 -1.40 1.81; Ti(s) -0.01 0.07 -1.26; Al(s) -1.45 -2.07 0.06; Al(s) 1.37 2.23 0.12; Al(s) 1.41 -2.09 0.06; Al(s) -1.39 2.27 -0.07; Al(s) -4.08 2.20 0.05"}}, "doubts": ["Some of these results are doubtful; see the notes after them."], "notes_on_the_results": {"doubts": ["TiF3* has a moment in r²SCAN+rVV10 that differs from rev-vdW-DF2's by over 2 μB, so that energy may include the slab's own magnetism."]}, "run_times": ["a search for a fragment's poses with the learned potential PET-MAD (89 atoms): 712 s on 16 vCPUs (Intel Xeon).", "a search for a step's saddles with the learned potential PET-MAD (89 atoms): 366 s on 16 vCPUs (AMD EPYC).", "rev-vdW-DF2 search for a saddle and its ends in our DFT code, with the learned potential PET-MAD choosing the steps (89 atoms): 240 s on 16 vCPUs (AMD EPYC).", "rev-vdW-DF2 relaxation of a slab in our DFT code (84 atoms): 22 s on 16 vCPUs (AMD EPYC).", "rev-vdW-DF2 single point on a slab in our DFT code, with a search for lower electronic states, 3 runs (84 to 89 atoms): 16 to 248 s each on 16 vCPUs (AMD EPYC, Intel Xeon).", "r²SCAN+rVV10 single point on a slab in our DFT code, with a search for lower electronic states, 2 runs (84 to 89 atoms): 87 to 101 s each on 16 vCPUs (AMD EPYC).", "optB88-vdW single point on a slab in our DFT code, with a search for lower electronic states, 2 runs (84 to 89 atoms): 23 to 30 s each on 16 vCPUs (AMD EPYC).", "RPBE single point on a slab in our DFT code, with a search for lower electronic states, 2 runs (84 to 89 atoms): 21 to 44 s each on 16 vCPUs (AMD EPYC, Intel Xeon).", "searches for saddles and their ends with a learned potential, and not DFT (89 atoms): 25 s on one shared H100.", "rev-vdW-DF2 force constants of an adsorbate by finite differences in our DFT code (89 atoms): 352 s on 16 vCPUs (AMD EPYC)."]}